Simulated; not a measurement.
{"formula": "Ti4Mo2Al3C3", "space_group": "C2/c", "property": "Bader charges", "method": {"name": "r²SCAN, with Bader's analysis of the density", "program": "our DFT code", "known_error": "In our tests on over 100 crystals, our DFT code's and VASP's mean charges of an element differed by 0.01 e in the median, and by about 0.3 e at most, in perchlorates, where our DFT code's match a calculation with all the electrons."}, "notes": ["A Bader charge is not an oxidation state: in a salt it's usually smaller, and in an alloy it also counts how the atoms share the space.", "Our own script averages the atoms' charges, and gives any maximum of the density on a bond between two like atoms of a non-metal or metalloid to those atoms.", "Electrons between the atoms, as in an electride, count as an atom's unless the density has a maximum there."], "structure": {"cell": {"a": 9.048, "b": 5.233, "c": 13.967, "beta": 102.48}, "sites": [["Ti", "8f", 0.1123, 0.0819, 0.0883], ["Ti", "8f", 0.22, 0.085, 0.4118], ["Mo", "8f", 0.0573, 0.4148, 0.9165], ["Al", "4e", 0, 0.8977, 0.25], ["Al", "8f", 0.1574, 0.4263, 0.2495], ["C", "4c", 0.25, 0.25, 0], ["C", "8f", 0.0843, 0.2471, 0.5]], "relaxed_in": "r²SCAN", "starting_structure": "a calculated one from the Open Quantum Materials Database"}, "values": {"mean_charges_e": {"Ti": 1.43, "Mo": 0.33, "Al": -0.34, "C": -1.8}, "mean_basin_volumes_Å3": {"Ti": 9.8, "Mo": 16.6, "Al": 18.5, "C": 11.2}}, "ground_state": {"method": "r²SCAN", "program": "our DFT code", "energy_above_hull_meV_per_atom": 53, "magnetic_order": "none"}, "run_times": {"this_property": ["Our DFT code, r²SCAN single point with Bader charges (24 atoms, 300 k-points): 42 s on 16 vCPUs (AMD EPYC)."]}}